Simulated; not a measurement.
{"film": "amorphous InGaZnO₄ of low density (5.24 g/cm³)", "defect": "one H in an oxygen vacancy", "method": "Plane-wave PAW DFT in VASP 6.6.1, with the potentials In_d, Ga_d_GW, Zn, O and H, at 450 eV, in a periodic amorphous cell of about 72 metal atoms, made self-consistent at the one k-point (¼, ¼, ¼). Each run begins with a rough one in PBEsol, which in a charged cell gives a BRMIX warning, as it starts from neutral atoms. Every run is a single point at a structure that r²SCAN relaxed in our DFT code, in a cell that a learned potential had quenched. A defect's structure is a minimum from a search about one site. It needn't be the lowest there, nor its charge the stable one. The cell has one defect for about 100 O, and a uniform background cancels any charge. Its O are matched to the perfect film's by the least movement, which also names any vacant site, and a distance from the defect is from the nearest of that site and its H. r²SCAN and LAK are meta-GGAs, and HSE06 is a screened hybrid. A hyperfine coupling, as ESR or ENDOR sees it, is between the cell's one unpaired electron and a nucleus, with the atoms at rest, scalar relativity and no spin–orbit coupling. It has an isotropic (Fermi contact) part and a dipolar one, and its principal values include both. The core's polarisation is included for O, and left out for the metals. The nuclear g-factors are 5.586 for ¹H, −0.758 for ¹⁷O, 1.231 for ¹¹⁵In, 1.344 for ⁶⁹Ga and 0.350 for ⁶⁷Zn, from PySCF's table. An atom's spin is that within its own sphere, so the atoms' spins add up to less than one, and H's small sphere holds only about 37% of a neutral H atom's. The spread is the share of the atoms over which the spin lies, by the participation ratio of their spins' sizes. The pattern's standard deviation is that in field of all the ESR lines together, resolved splittings included, from the couplings of all the cell's In, Ga and H, taken as those isotopes, over all directions, at a g of 2 and in a much greater field. It isn't one line's width, and where one nucleus gives most of it, ESR may see separate lines. In, Ga and Zn count as bonded to O within 2.65, 2.35 and 2.5 Å, and to H within 2.45, 2.2 and 2.25, and H to O within 1.3.", "film's_making": "The film is modelled by 8 cubic, periodic and stoichiometric cells of 168 atoms, with no surface and no hydrogen of their own. A learned potential cooled each from a melt, at 10 K/ps from 1,900 to 700 K, in a swollen box that it then released, which left it less dense, with wider voids. r²SCAN relaxed the cells to zero pressure, though a cube keeps a shear stress of about 1 GPa, and aged them: it put a vacancy (neutral, and +2) or a proton at each O, or a hydride beside each metal atom, relaxed, undid that and relaxed again, and kept any form that was over 0.04 eV lower with no O–O or metal–metal bond. A wider search can still find lower ones. A sputtered or ALD film isn't made so, and its structure may differ.", "known_errors": "Such a form is almost never the stable one, and many sites have none. Of about 2,100, 99% lay over the mean of the two neighbouring charges in HSE06, and a neutral H atom by 1.7 to 3.2 eV. In eight small radicals in r²SCAN, each element's largest principal values were on average within 3% of those of PySCF with all electrons. In another, whose spin lies in a p orbital of O, r²SCAN's isotropic part there was 50% too large, and HSE06's 4%. At a Zn with spin in its d shell, the core's term that is left out can exceed the isotropic coupling. In six defects' cells in r²SCAN, four k-points moved the largest isotropic coupling by at most 3%, though in three the gap closed, so a larger cell, which wasn't tried, might not hold the electron so. LAK's and HSE06's values are at r²SCAN's structure, and would differ at their own. No second code has repeated a film.", "lab_check": "Against the largest principal values at ten nuclei, of interstitial Zn in ZnSe, H in CaF₂, muonium in MgO and the radicals ZnH, GaO and InO, HSE06's median miss was 5%, with eight within 30%, which passes our bars of 15% and three quarters. r²SCAN's was 5%, and LAK's 6%. But the only Ga and In among them, in GaO and InO, were 46 and 68% too small in HSE06, 30 and 44% in r²SCAN, and 10 and 12% in LAK. We found no measured coupling of a vacancy, or in a film.", "series": "Hyperfine couplings: single H atoms in oxygen vacancies in amorphous InGaZnO₄ of low density (5.24 g/cm³)", "cell": {"name": "cell 4, site 95", "atoms_with_no_defect": "In24 Ga24 Zn24 O96", "side_Å": 13.5, "film's_density_g/cm³": 5.24}, "charge": "0", "hydrogen_is": "H on metal", "metals_about_the_vacant_site_in_the_perfect_film": "InGaZn", "atoms_within_4_Å_of_the_defect_or_described_below,_by_their_numbers_in_this_cell,_xyz_in_Å": "the vacant site: -0.32 0.01 0.02; H 167: 0.00 0.00 0.00; Zn 66: 1.53 0.09 -0.54; In 8: 0.17 -1.66 1.48; O 161: 1.78 -2.09 0.29; O 163: 0.25 -0.08 2.96; O 101: 2.78 0.28 1.25; O 112: -1.79 -2.26 1.56; Ga 29: -2.61 2.08 0.91; O 110: 2.04 -0.71 -2.38; O 109: -1.00 2.94 1.23; O 91: -2.99 0.50 1.82; O 108: -2.90 2.06 -0.89; O 106: 2.78 1.60 -1.24; O 117: -0.99 -0.19 -3.43; In 23: -2.53 1.03 -2.71; In 10: 0.40 -1.74 -3.25; Ga 46: 2.11 0.45 3.07; Ga 45: -2.90 -1.22 2.56; Zn 63: 2.80 -2.30 -1.43; In 2: 3.06 -4.74 -3.51; In 16: 2.91 -1.59 -5.56; O 96: 1.65 -3.49 -2.46", "about_this_form": ["In r²SCAN this form's highest filled level lies over the conduction edge or within 0.3 eV of it, so in a larger cell the band may take its electrons.", "The perfect film here is a lower form of the cell, to which the search for this defect led."], "electrons": "one more than O²⁻, OH⁻, H⁻ and H₂ need", "spin's_spread": {"r²SCAN": 0.129, "LAK": 0.115, "HSE06": 0.082}, "atom_with_the_most_spin_in_its_sphere": {"r²SCAN": "In 10", "LAK": "In 10", "HSE06": "In 10"}, "nuclei,_which_are_any_H_and_the_atoms_with_the_most_spin_or_contact_density": [{"nucleus": "¹H of atom 167", "neighbours_(and_how_many_O_each_metal_has)": "Zn at 1.62 Å (4 O), In at 2.23 Å (4 O); nearest O at 2.76 and 2.97 Å", "spin_in_s,_p_and_d": {"r²SCAN": "0.007 0.000 0.000", "LAK": "0.007 0.000 0.000", "HSE06": "0.006 0.000 0.000"}, "isotropic_coupling_MHz": {"r²SCAN": 27.1, "LAK": 28.0, "HSE06": 23.3}, "principal_values_MHz": {"r²SCAN": [26.6, 26.7, 27.9], "LAK": [27.5, 27.6, 29.0], "HSE06": [22.7, 22.7, 24.4]}}, {"nucleus": "¹¹⁵In of atom 10", "neighbours": "O at 2.05, 2.09, 2.13 and 2.29 Å; nearest metal Zn at 3.07 Å", "from_the_defect_Å": 3.71, "in_the_perfect_film": "O at 2.03, 2.04, 2.09 and 2.22 Å; nearest metal Zn at 3.03 Å", "moved_from_there_Å": 0.09, "spin_in_s,_p_and_d": {"r²SCAN": "0.093 0.026 -0.001", "LAK": "0.102 0.032 -0.003", "HSE06": "0.121 0.028 0.001"}, "isotropic_coupling_MHz": {"r²SCAN": 2943, "LAK": 2990, "HSE06": 3530}, "principal_values_MHz": {"r²SCAN": [2917, 2920, 2991], "LAK": [2957, 2962, 3052], "HSE06": [3500, 3503, 3588]}}, {"nucleus": "¹⁷O of atom 117", "neighbours_(and_how_many_O_each_metal_has)": "Zn at 1.98 Å (4 O), In at 2.09 Å (4 O), In at 2.10 Å (5 O)", "from_the_defect_Å": 3.52, "in_the_perfect_film": "Zn at 1.98 Å (4 O), In at 2.04 Å (4 O), In at 2.11 Å (5 O)", "moved_from_there_Å": 0.21, "spin_in_s,_p_and_d": {"r²SCAN": "0.009 0.010 0.000", "LAK": "0.010 0.017 0.000", "HSE06": "0.011 0.012 0.000"}, "isotropic_coupling_MHz": {"r²SCAN": -86, "LAK": -91, "HSE06": -104}, "principal_values_MHz": {"r²SCAN": [-83, -84, -90], "LAK": [-88, -89, -96], "HSE06": [-101, -102, -110]}}, {"nucleus": "¹¹⁵In of atom 2", "neighbours": "O at 2.05, 2.11, 2.14, 2.16 and 2.48 Å; nearest metal Ga at 3.05 Å", "from_the_defect_Å": 6.65, "in_the_perfect_film": "O at 2.05, 2.10, 2.12, 2.22 and 2.45 Å; nearest metal Ga at 3.07 Å", "moved_from_there_Å": 0.02, "spin_in_s,_p_and_d": {"r²SCAN": "0.019 0.003 0.000", "LAK": "0.017 0.002 0.000", "HSE06": "0.024 0.003 0.000"}, "isotropic_coupling_MHz": {"r²SCAN": 604, "LAK": 505, "HSE06": 680}, "principal_values_MHz": {"r²SCAN": [601, 602, 608], "LAK": [502, 502, 510], "HSE06": [676, 677, 687]}}, {"nucleus": "¹¹⁵In of atom 23", "neighbours": "O at 2.10, 2.10, 2.12, 2.19 and 2.23 Å; nearest metal Zn at 2.98 Å", "from_the_defect_Å": 3.66, "in_the_perfect_film": "O at 2.07, 2.10, 2.11, 2.16 and 2.23 Å; nearest metal Zn at 2.96 Å", "moved_from_there_Å": 0.1, "spin_in_s,_p_and_d": {"r²SCAN": "0.015 0.003 0.000", "LAK": "0.015 0.003 0.000", "HSE06": "0.018 0.004 0.000"}, "isotropic_coupling_MHz": {"r²SCAN": 474, "LAK": 436, "HSE06": 501}, "principal_values_MHz": {"r²SCAN": [471, 471, 481], "LAK": [432, 433, 443], "HSE06": [497, 497, 510]}}, {"nucleus": "¹¹⁵In of atom 16", "neighbours": "O at 2.06, 2.13, 2.13, 2.17 and 2.21 Å; nearest metal Zn at 2.91 Å", "from_the_defect_Å": 6.48, "in_the_perfect_film": "O at 2.06, 2.13, 2.13, 2.16 and 2.19 Å; nearest metal Zn at 2.92 Å", "moved_from_there_Å": 0.05, "spin_in_s,_p_and_d": {"r²SCAN": "0.015 0.001 0.000", "LAK": "0.013 0.001 0.000", "HSE06": "0.018 0.001 0.000"}, "isotropic_coupling_MHz": {"r²SCAN": 457, "LAK": 368, "HSE06": 510}, "principal_values_MHz": {"r²SCAN": [457, 457, 459], "LAK": [367, 367, 369], "HSE06": [509, 509, 512]}}, {"nucleus": "¹⁷O of atom 96", "neighbours_(and_how_many_O_each_metal_has)": "Zn at 1.95 Å (4 O), Zn at 1.95 Å (4 O), In at 2.16 Å (5 O), In at 2.29 Å (4 O)", "from_the_defect_Å": 4.57, "in_the_perfect_film": "Zn at 1.97 Å (4 O), Zn at 1.97 Å (4 O), In at 2.22 Å (5 O), In at 2.22 Å (4 O)", "moved_from_there_Å": 0.07, "spin_in_s,_p_and_d": {"r²SCAN": "0.010 0.003 0.000", "LAK": "0.010 0.008 0.000", "HSE06": "0.013 0.000 0.000"}, "isotropic_coupling_MHz": {"r²SCAN": -97, "LAK": -94, "HSE06": -122}, "principal_values_MHz": {"r²SCAN": [-95, -96, -99], "LAK": [-93, -94, -97], "HSE06": [-119, -122, -125]}}], "ESR_pattern's_standard_deviation_mT": {"whole": {"r²SCAN": 320.6, "LAK": 319.9, "HSE06": 379.9}, "without_the_nucleus_that_adds_most": {"r²SCAN": 107.8, "LAK": 90.5, "HSE06": 114.4}}, "run_times": ["r²SCAN single point with spin, and hyperfine couplings, in VASP (168 atoms): 2,733 s on 16 vCPUs (AMD EPYC).", "LAK single point with spin, and hyperfine couplings, in VASP (168 atoms): 3,984 s on 16 vCPUs (AMD EPYC).", "HSE06 single point with spin, and hyperfine couplings, in VASP (168 atoms): 3,700 s on 32 vCPUs (AMD EPYC)."]}